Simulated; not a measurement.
{"series": "ScCp3* + H* → ScCp2* + CpH* (CpH is cyclopentadiene, C5H6) (Cp is cyclopentadienyl, C5H5) on Al₃Sc(111)", "what_changes": "the layer that covers the face", "about": "These values are gathered from the members' own records, and the series may have further members that aren't given here. A pair of members is compared in the methods that have both. The methods disagree on it if two put it in opposite orders, each by more than any stated margin, and it's otherwise too close to tell if one is within that margin. Signs are counted likewise. A percentage is null where the mean size is within the margin. Agreement between methods doesn't show that they're right.", "quantities": [{"quantity": "the top above the reactants, in eV", "methods_and_checks": ["Plane-wave PAW DFT. rev-vdW-DF2 made the structures and vibrations, from starts that learned potentials proposed, and r²SCAN+rVV10, optB88-vdW and RPBE are single points on those structures. optB88-vdW is close kin to rev-vdW-DF2, so their agreement shows little. RPBE has no dispersion, so it binds large fragments too weakly, to the slab and to each other. A star marks what is adsorbed. Energies are electronic, with no zero-point energy unless they say so. PET-MAD ran with D3 dispersion. A covered cell keeps its whole layer, and no barrier to getting through that is counted. Against 15 barriers of small molecules on Ru, Rh, Ir and NiAl, derived from measurements (three are those of functionals that match molecular beams, one of them RPBE), the mean absolute error was 0.41 eV (46% of the mean size) in rev-vdW-DF2, 0.50 (55%) in r²SCAN+rVV10, 0.35 (39%) in optB88-vdW and 0.16 (18%) in RPBE. On average rev-vdW-DF2 put the 7 from the gas 0.56 eV (77%) too low, the 5 splittings on the surface 0.29 eV (31%) too low and the 3 recombinations 0.28 eV (22%) too high. In rev-vdW-DF2, 29 differences between them of over 0.2 eV (0.87 on average) were 58% off, and 86% had the right sign. So rev-vdW-DF2 missed our pass mark (0.2 eV and 25%, with differences under 50% off and 85% right in sign). RPBE met it. Trends between faces are barely tested. No measured case had a halogen, a precursor or a large ligand, or was on Mo or a silicide. That check is of clean faces. Among spectators only two values were checked, water's binding among O on Ru and CO's barrier to burning among O on Rh (with 0.44 of a layer, against the measured 0.5), and the mean absolute error was 0.18 eV (20% of the mean size) in rev-vdW-DF2, 0.33 (37%) in r²SCAN+rVV10, 0.18 (21%) in optB88-vdW and 0.27 (30%) in RPBE. These are too few for a pass."], "members": [{"member": "none", "note": "On the lowest proposed path DFT couldn't converge this step's saddle, so the barrier is only an estimate, which may be too high or too low.", "r²SCAN+rVV10": 1.87, "optB88-vdW": 1.8, "RPBE": 1.73}, {"member": "H*, 14 in the cell, or 6.9 a nm²", "note": "On the lowest proposed path DFT couldn't converge this step's saddle, so the barrier is only an estimate, which may be too high or too low. Its own record lists doubts.", "r²SCAN+rVV10": 2.2, "optB88-vdW": 2.04, "RPBE": 1.5}]}]}